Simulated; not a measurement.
{"material": "amorphous C₈₃Si₁₇ at 2.318 g/cm³", "family": "covalent amorphous films", "design": {"base": "C", "second": "Si", "second_percent": 17, "third": null, "third_percent": 0, "fourth": null, "fourth_percent": 0, "packing": 77}, "nominal_atomic_percent": {"C": 83.0, "Si": 17.0}, "method": "One cell of this glass, which learned potentials quenched from the melt and DFT then relaxed. One cell's values scatter about the glass's. Springs hindered gas molecules from forming while it was hot, and where there is Si they also hinder any O from bonding to C or H. The density is an input. So fast a quench leaves far more dangling bonds than a real film has, and the composition may really crystallise or unmix. VASP then calculated the cells in r²SCAN+rVV10 at one k-point, without spin. A learned potential proposes how the ions follow a strain or a field, and directions in which it slides are pinned. That can leave one cell's modulus a fifth too high. The moduli are Voigt's averages, an upper bound. Neighbours are counted within 0.4 Å of the sum of their covalent radii but not across four-membered rings, and their means are over the atoms other than hydrogen. The mean bond length averages each kind of bond's median, and leaves out bonds to hydrogen. The formation energy is from the elements' crystals and molecules, with no correction. The electrons' responses are plain r²SCAN's. The spectrum is of independent electrons on a finer mesh, with the empty bands raised by HSE06's shift. The index is at 633 nm, from ε∞ in a finite field, with that spectrum's dispersion.", "check_against_measurements": {"summary": "Against measurements on deposited films, at their measured densities, this method's mean error, and its root-mean-square error in a change, were: Young's modulus 15% high and 31% (9 cases, and 4 with no value); index 31% high and 76% (10 cases, and 7 with no value); dielectric constant κ 4% low and 23% (13 cases, and 1 with no value). Over amorphous materials of all sorts, they were 1% high and 2% for 50 bond lengths, and 1% high and 13% for 53 coordination numbers. The index did no better than predicting no change. No formation energy or thermal conductivity was compared.", "properties": {"Young's modulus": {"bar": "missed, with an error in a change of 31%, against a bar of 22% and 143% for predicting no change", "least_change_taken_as_resolved": "37%"}, "dielectric constant κ": {"bar": "missed, with an error in a change of 23%, against a bar of 15% and 40% for predicting no change", "least_change_taken_as_resolved": "27%"}, "mean bond length": {"bar": "missed, with an error in a change of 2.7% among films, against a bar of 2% and 22% for predicting no change", "least_change_taken_as_resolved": "4%"}, "mean coordination number": {"bar": "missed, with an error in a change of 13% (15% among films), against a bar of 10% and 69% for predicting no change", "least_change_taken_as_resolved": "17%"}}, "failed": {"refractive index": "an error in a change of 76%, against a bar of 3.5% and 18% for predicting no change"}}, "atoms_in_the_cell": {"C": 83, "Si": 17}, "density_g_per_cm3": 2.318, "youngs_modulus_gpa": 233.907, "mean_coordination": 3.3, "mean_bond_length_angstrom": 1.644, "formation_energy_ev_per_atom": 0.527, "pressure_gpa": -3.314, "bulk_modulus_gpa": 155.673, "shear_modulus_gpa": 93.595, "failures": [], "structure_from_the_learned_potential": {"cubic_cell_side_angstrom": 10.184, "positions_angstrom": {"C": [[7.867, 7.295, 1.75], [3.775, 5.428, 2.801], [4.37, 6.409, 6.838], [9.262, 6.379, 8.071], [6.772, 6.506, 6.665], [8.337, 9.63, 8.897], [9.763, 3.958, 5.139], [1.433, 7.288, 6.858], [6.765, 6.545, 3.876], [6.783, 4.761, 0.347], [9.973, 8.758, 0.504], [5.048, 8.483, 0.545], [6.908, 3.258, 0.2], [9.28, 3.645, 0.837], [7.963, 6.784, 6.0], [6.214, 0.635, 8.84], [0.18, 3.11, 1.512], [10.173, 2.01, 2.404], [8.066, 5.322, 9.91], [2.95, 7.04, 4.238], [8.081, 5.991, 8.7], [5.837, 7.065, 8.885], [2.055, 6.895, 3.006], [3.378, 3.046, 3.148], [5.785, 9.905, 3.932], [1.181, 8.709, 4.111], [9.193, 6.856, 6.728], [9.314, 4.89, 0.196], [6.99, 0.093, 3.21], [3.398, 9.189, 3.211], [8.187, 2.795, 0.627], [8.232, 1.538, 1.261], [7.959, 6.928, 4.587], [7.338, 3.139, 4.833], [8.921, 1.355, 2.464], [0.108, 7.79, 4.733], [8.689, 8.644, 10.033], [9.243, 0.544, 4.694], [0.171, 7.323, 6.083], [5.304, 9.607, 1.588], [5.515, 6.387, 4.545], [1.461, 6.87, 8.264], [2.791, 9.417, 0.74], [0.325, 5.521, 10.002], [9.066, 7.638, 2.486], [7.688, 1.122, 6.456], [1.868, 4.499, 6.231], [1.187, 1.72, 3.025], [5.035, 2.708, 4.799], [1.319, 8.234, 2.633], [3.751, 2.468, 4.357], [4.322, 4.056, 2.476], [6.106, 3.408, 4.035], [4.77, 9.525, 3.009], [5.793, 4.073, 2.83], [7.615, 7.873, 0.466], [4.515, 6.609, 8.306], [2.509, 9.072, 2.159], [0.296, 6.292, 8.818], [8.331, 0.629, 3.529], [1.505, 3.554, 1.563], [4.211, 6.26, 3.842], [2.124, 2.767, 2.584], [2.756, 8.571, 4.466], [8.582, 3.662, 4.809], [6.972, 6.293, 2.43], [5.519, 6.472, 6.001], [6.804, 6.242, 8.098], [6.552, 5.096, 1.895], [5.521, 2.059, 6.026], [0.72, 4.296, 5.633], [9.143, 7.417, 3.934], [6.156, 7.774, 10.056], [6.982, 2.15, 5.882], [7.37, 0.561, 0.835], [8.948, 0.633, 6.033], [5.676, 2.614, 0.019], [2.533, 5.897, 2.233], [10.176, 8.213, 1.813], [3.707, 8.33, 0.179], [6.659, 10.117, 1.823], [5.191, 1.53, 9.283], [7.296, 0.326, 9.58]], "Si": [[4.705, 2.736, 7.778], [6.943, 9.874, 7.463], [1.255, 9.762, 9.895], [2.375, 2.918, 7.301], [1.626, 9.118, 7.651], [1.949, 5.135, 0.663], [9.817, 0.218, 7.669], [5.427, 0.047, 5.735], [4.064, 0.757, 0.635], [3.26, 9.552, 6.026], [4.074, 3.137, 0.78], [3.033, 6.852, 9.373], [5.556, 4.859, 8.879], [2.704, 6.232, 5.991], [0.873, 0.445, 4.316], [0.859, 1.784, 8.887], [2.56, 1.502, 5.496]]}}, "structure_relaxed_by_dft": {"cubic_cell_side_angstrom": 10.184, "positions_angstrom": {"C": [[7.877, 7.29, 1.747], [3.788, 5.433, 2.781], [4.365, 6.477, 6.833], [9.249, 6.399, 8.042], [6.769, 6.573, 6.66], [8.366, 9.587, 8.845], [9.761, 3.96, 5.167], [1.425, 7.286, 6.823], [6.769, 6.535, 3.868], [6.758, 4.728, 0.404], [9.978, 8.778, 0.496], [5.058, 8.454, 0.579], [6.943, 3.216, 0.25], [9.278, 3.693, 0.833], [7.99, 6.756, 5.969], [6.221, 0.522, 8.839], [0.208, 3.155, 1.468], [10.183, 2.056, 2.374], [7.992, 5.347, 9.881], [2.948, 7.033, 4.227], [8.027, 6.062, 8.68], [5.804, 7.054, 8.87], [2.062, 6.896, 3.009], [3.38, 3.037, 3.169], [5.813, 9.9, 3.93], [1.2, 8.707, 4.096], [9.2, 6.85, 6.696], [9.254, 4.944, 0.174], [7.015, 0.13, 3.206], [3.425, 9.182, 3.216], [8.247, 2.781, 0.596], [8.295, 1.511, 1.219], [7.984, 6.899, 4.573], [7.314, 3.164, 4.875], [8.934, 1.375, 2.45], [0.127, 7.778, 4.708], [8.693, 8.609, 10.01], [9.259, 0.553, 4.691], [0.182, 7.316, 6.053], [5.322, 9.617, 1.585], [5.516, 6.399, 4.539], [1.429, 7.006, 8.274], [2.801, 9.463, 0.748], [0.265, 5.617, 10.015], [9.081, 7.637, 2.473], [7.731, 1.158, 6.463], [1.899, 4.459, 6.247], [1.182, 1.745, 2.999], [5.04, 2.645, 4.798], [1.333, 8.241, 2.632], [3.752, 2.403, 4.356], [4.324, 4.042, 2.499], [6.112, 3.357, 4.036], [4.798, 9.532, 3.016], [5.792, 4.062, 2.85], [7.61, 7.856, 0.457], [4.491, 6.736, 8.25], [2.535, 9.077, 2.166], [0.254, 6.378, 8.82], [8.346, 0.651, 3.524], [1.541, 3.596, 1.53], [4.225, 6.269, 3.826], [2.134, 2.786, 2.579], [2.766, 8.557, 4.472], [8.564, 3.676, 4.872], [6.974, 6.29, 2.436], [5.511, 6.533, 5.99], [6.844, 6.524, 8.063], [6.547, 5.081, 1.914], [5.522, 2.007, 6.039], [0.743, 4.253, 5.651], [9.166, 7.395, 3.915], [6.14, 7.742, 10.087], [6.99, 2.177, 5.938], [7.422, 0.539, 0.806], [9.005, 0.702, 6.031], [5.729, 2.596, 10.139], [2.547, 5.924, 2.217], [0.004, 8.23, 1.806], [3.701, 8.333, 0.206], [6.679, 10.155, 1.809], [5.203, 1.437, 9.281], [7.318, 0.268, 9.568]], "Si": [[4.666, 2.609, 7.726], [6.973, 9.888, 7.407], [1.257, 9.84, 9.927], [2.338, 2.806, 7.286], [1.594, 9.077, 7.694], [1.909, 5.229, 0.646], [9.853, 0.22, 7.655], [5.429, 10.141, 5.735], [4.106, 0.742, 0.597], [3.259, 9.497, 6.075], [4.033, 3.151, 0.775], [3.025, 6.869, 9.364], [5.161, 4.41, 9.326], [2.696, 6.204, 6.002], [0.882, 0.443, 4.282], [0.737, 1.859, 8.955], [2.556, 1.429, 5.487]]}}, "run_times": ["melt and quenches on learned NEPs in LAMMPS, and an anneal on PET-MAD-S 1.6, 6 runs (100 atoms): 4,067 to 4,321 s each on 4 vCPUs (AMD EPYC, Intel Xeon).", "r²SCAN+rVV10 relaxation in VASP, 3 runs (100 atoms): 319 to 425 s each on 16 vCPUs (AMD EPYC, Intel Xeon).", "a step, with no result, 2 runs: 29 to 31 s each on 16 vCPUs (Intel Xeon).", "r²SCAN+rVV10 elastic constants in VASP, 3 runs (100 atoms): 480 to 974 s each on 16 vCPUs (AMD EPYC, Intel Xeon).", "HSE06 levels in VASP, 2 runs (100 atoms): 63 to 77 s each on 16 vCPUs (AMD EPYC, Intel Xeon).", "r²SCAN optical spectrum in VASP, 2 runs (100 atoms): 191 to 491 s each on 16 vCPUs (Intel Xeon)."]}